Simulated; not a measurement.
{"formula": "Bi3Te2Se", "space_group": "P-3m1", "property": "Bader charges", "method": {"name": "r²SCAN+rVV10, with Bader's analysis of the density", "program": "our DFT code", "known_error": "In our tests on over 100 crystals, our DFT code's and VASP's mean charges of an element differed by 0.01 e in the median, and by about 0.3 e at most, in perchlorates, where our DFT code's match a calculation with all the electrons."}, "notes": ["Sites are numbered by element in the order of the structure's list, and are given only where an element's atoms differ by 0.05 e or more.", "A Bader charge is not an oxidation state: in a salt it's usually smaller, and in an alloy it also counts how the atoms share the space.", "Our own script averages the atoms' charges, and gives any maximum of the density on a bond between two like atoms of a non-metal or metalloid to those atoms.", "Electrons between the atoms, as in an electride, count as an atom's unless the density has a maximum there.", "The values leave out spin–orbit coupling."], "caution": "The crystal's structure or ground state is in some doubt; see the notes after the results.", "structure": {"cell": {"a": 4.354, "c": 24.275}, "sites": [["Bi", "2c", 0, 0, 0.112], ["Bi", "2d", "1/3", "2/3", 0.2816], ["Bi", "2d", "1/3", "2/3", 0.5347], ["Te", "2c", 0, 0, 0.3538], ["Te", "2d", "1/3", "2/3", 0.8026], ["Se", "2d", "1/3", "2/3", 0.0535]], "relaxed_in": "r²SCAN+rVV10", "starting_structure": "a calculated one from the Open Quantum Materials Database"}, "values": {"mean_charges_e": {"Bi": 0.6, "Te": -0.57, "Se": -0.65}, "charges_of_unlike_sites_e": {"Bi1": 0.99, "Bi2": 0.75, "Bi3": 0.06, "Te1": -0.47, "Te2": -0.67}, "mean_basin_volumes_Å3": {"Bi": 29.7, "Te": 38.2, "Se": 33.7}}, "ground_state": {"method": "r²SCAN+rVV10", "program": "our DFT code", "energy_above_hull_meV_per_atom": 32, "magnetic_order": "none"}, "notes_on_the_results": {"notes": ["The remaining notes are on the crystal's structure and ground state.", "Another structure of this formula, one from OQMD in space group P-3m1 too but with its atoms arranged differently, lies 31 meV per atom below the crystal.", "The ground state's bands, in r²SCAN+rVV10, touch or overlap only slightly, and that functional can close a real gap.", "Spin–orbit coupling takes the ground state's density of states at the Fermi level from 0.03 to 0.08 per eV per atom."]}, "run_times": {"this_property": ["Our DFT code, r²SCAN+rVV10 single point with Bader charges (12 atoms, 144 k-points): 46 s on 4 vCPUs (AMD EPYC)."]}}